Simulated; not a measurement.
{"formula": "YPdF5", "space_group": "P-1", "property": "spin–orbit splittings at the band edges", "method": {"name": "r²SCAN with spin–orbit coupling", "program": "dft", "known_error": "In our tests on 11 semiconductors with no atom heavier than tellurium, r²SCAN's split-off energies were typically 5% under the measured ones (in Carrier and Wei, arXiv:cond-mat/0403409), while its gaps are usually too narrow, and its spin splittings have had only one test against measurement (Sakano et al., arXiv:1205.3005)."}, "notes": ["The bands, and so the gap, were made self-consistent with spin–orbit coupling, with no atom moved.", "The crystal has an inversion, which with time reversal keeps every level twofold, so no band's spins are split.", "Coordinates of k are in the reciprocal axes of the conventional cell.", "The remaining notes are on the crystal's structure and ground state.", "In our tests on compounds of Rh, Ir, Pd, Pt or Au with oxygen or a halogen, the gap in r²SCAN was typically 30 to 50% narrower than HSE06's, which may itself be too wide."], "structure": {"cell": {"a": 4.328, "b": 5.084, "c": 5.772, "alpha": 91.44, "beta": 99.17, "gamma": 112.69}, "sites": [["Y", "1a", 0, 0, 0], ["Pd", "1g", 0, 0.5, 0.5], ["F", "1d", 0.5, 0, 0], ["F", "2i", 0.1348, 0.3835, 0.8108], ["F", "2i", 0.1769, 0.2512, 0.3439]], "relaxed_in": "r²SCAN", "starting_structure": "a calculated one from the Alexandria database"}, "values": {"r²SCAN_gap_without_the_coupling_eV": 1.83, "r²SCAN_gap_with_the_coupling_eV": 1.77, "valence_top_at": "zone-boundary point k = (0, 0.5, 0)", "conduction_bottom_at": "Γ", "valence_spin_splitting_meV": 0, "valence_spin_splitting_coefficient_α_eV_Å": 0, "conduction_spin_splitting_meV": 0, "conduction_spin_splitting_coefficient_α_eV_Å": 0}, "ground_state": {"method": "r²SCAN", "program": "dft", "energy_above_hull_meV_per_atom": 117, "magnetic_order": "none"}, "notes_on_the_results": {"notes": ["Without the coupling, the valence edge at the zone-boundary point k = (0, 0.5, 0) has three levels within 370 meV. With it, the second pair of levels there lies 298 meV lower than the first, and the third 600 meV lower. The closest fit to one threefold level has a split-off energy of 372 meV. That doesn't count as a value, since levels so far apart may be unrelated, and fit by chance.", "Without the coupling, the conduction edge isn't a threefold level that lies clear of the other bands, so it gets no split-off energy."]}, "run_times": {"this_property": ["r²SCAN+SOC single point with band energies (7 atoms, 80 k-points, with a search for the band edges): 74 s on 16 vCPUs (AMD EPYC)."]}}